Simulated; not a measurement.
{"formula": "NaAgZrS3", "space_group": "P2_1/m", "property": "relaxed structure and formation energy", "method": {"name": "r²SCAN", "program": "dft", "known_error": "On compounds other than oxides and halides in our tests, it missed measured formation enthalpies by 0.06 eV per atom and volumes by 1.6% on average. Its competing phases and elements may have used any of our builds. Put on one zero, their energies agreed within 0.13 meV per atom in nine of ten, but about one magnetic run in fifty ended in another state."}, "notes": ["A learned potential took the relaxation's first steps, and DFT finished it. No distortion of lower symmetry was looked for, except any that an order of spins or orbitals brings, so the crystal may be unstable against one.", "The hull is built from a list of measured and predicted phases of these elements, in the same method. Most of those were relaxed by a learned potential and then loosely by DFT, which in a few left the potential's cell as it was.", "In our tests the cohesive energies of 22 transition metals missed by 0.4 eV per atom on average, and a compound carries its elements' errors in proportion.", "A label such as S1 counts that element's sites, in the structure's order.", "The formation energy is relative to bcc Na, fcc Ag, ω-Zr (lower in r²SCAN than its usual form) and orthorhombic S₈.", "Our list of phases has no other structure of this formula, so none was compared.", "r²SCAN puts Cu's and Ag's filled d levels too high, so such a compound's gap is typically 0.6 to 1.1 eV too narrow, and can close."], "structure": {"cell": {"a": 7.223, "b": 3.797, "c": 9.921, "beta": 104.24}, "sites": [["Na", "2e", 0.1352, 0.25, 0.1547], ["Ag", "2e", 0.8513, 0.25, 0.4434], ["Zr", "2e", 0.3595, 0.25, 0.8203], ["S", "2e", 0.0158, 0.25, 0.7013], ["S", "2e", 0.5146, 0.25, 0.3047], ["S", "2e", 0.7069, 0.25, 0.0088]], "relaxed_in": "r²SCAN", "before_relaxation": {"source": "a calculated one from the Alexandria database", "space_group": "P2_1/m", "cell": {"a": 7.403, "b": 3.808, "c": 9.939, "beta": 105.11}, "sites": [["Na", "2e", 0.1425, 0.25, 0.1581], ["Ag", "2e", 0.8539, 0.25, 0.4385], ["Zr", "2e", 0.3575, 0.25, 0.8205], ["S", "2e", 0.0148, 0.25, 0.7024], ["S", "2e", 0.5199, 0.25, 0.3048], ["S", "2e", 0.703, 0.25, 0.0074]]}}, "values": {"formation_energy_eV_per_atom": -1.317, "energy_above_hull_meV_per_atom": 21, "cohesive_energy_eV_per_atom": 4.4, "band_gap_eV": 1.55, "gap_is_direct": false, "least_direct_gap_eV": 1.57, "density_g_per_cm3": 4.01, "volume_Å3_per_atom": 21.97, "magnetic_order": "none", "dimensions_of_bonding": 3, "is_polar": false, "nearest_neighbours_Å": {"Zr–S": 2.47, "Ag–S": 2.48, "Na–S": 2.76}, "neighbours": {"Na": "6 S at 2.76 to 3.08 Å [NaS₆ octahedron, uneven bonds, angles 76 to 103°]", "Ag": "4 S (1 at 2.48, 1 at 2.54 and 2 at 2.70 Å), 2 Ag at 2.88 Å and 2 Zr at 3.29 Å", "Zr": "6 S at 2.47 to 2.74 Å and 2 Ag at 3.29 Å [ZrS₆ octahedron, uneven bonds, angles 81 to 102°]", "S1": "1 Zr at 2.47 Å, 3 Ag (1 at 2.54 and 2 at 2.70 Å) and 2 Na at 2.76 Å", "S2": "1 Ag at 2.48 Å, 2 Zr at 2.55 Å and 1 Na at 2.78 Å", "S3": "3 Zr (2 at 2.67 and 1 at 2.74 Å) and 3 Na (2 at 2.91 and 1 at 3.08 Å)"}, "shortest_distances_of_other_pairs_Å": {"Na–Na": 3.73, "Zr–Zr": 3.8, "Na–Ag": 3.91}, "lowest_mixture_of_other_formulas": [{"formula": "Na2ZrS3", "space_group": "C2/m", "share_of_atoms": 0.5, "formation_energy_eV_per_atom": -1.718, "structure_is_from": "the Materials Project"}, {"formula": "Ag2S", "space_group": "Cmcm", "share_of_atoms": 0.25, "formation_energy_eV_per_atom": -0.125, "structure_is_from": "the Materials Project"}, {"formula": "ZrS2", "space_group": "P-3m1", "share_of_atoms": 0.25, "formation_energy_eV_per_atom": -1.793, "structure_is_from": "the Materials Project"}], "energy_above_that_mixture_meV_per_atom": 21}, "notes_on_the_results": {"notes": ["Through its 6 S, Na shares edges with 4 Na, 1 Ag and 5 Zr, and corners with 5 Ag and 3 Zr. Through its 4 S, Ag shares edges with 1 Na, 2 Ag and 2 Zr, and corners with 5 Na, 2 Ag (Ag–S–Ag 90°) and 1 Zr. Through its 6 S, Zr shares edges with 5 Na, 2 Ag and 4 Zr, and corners with 3 Na and 1 Ag.", "No moments survive from a start with parallel spins.", "The band gap is indirect, from Γ to a point near k = (0.26, 0, −0.53). The least direct gap lies at the zone-boundary point k = (0.5, 0, −0.5). Here k is in the reciprocal axes of the conventional cell."]}, "run_times": {"relaxation_and_ground_state": ["The learned potential PET-MAD, first guess at the structure, which DFT may not use (12 atoms): 12 s on 4 vCPUs (Intel Xeon).", "r²SCAN single point, 2 runs (12 atoms): 10 s (140 k-points) and 16 s (36 k-points, spin-polarised) on 4 vCPUs.", "r²SCAN relaxation (12 atoms, 36 k-points, 7 steps): 10 s on 4 vCPUs (AMD EPYC).", "r²SCAN single point with band energies (12 atoms, 36 k-points, bands at 83 k-points): 5 s on 16 vCPUs (AMD EPYC).", "r²SCAN single point with band energies (12 atoms, 36 k-points, bands at 11 k-points): 11 s on 4 vCPUs (Intel Xeon).", "Together these used 5.3 vCPU-minutes."]}}